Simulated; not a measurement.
{"formula": "La10Ge3Bi3", "space_group": "P-62m", "property": "magnetic ground state among collinear orders", "method": {"name": "r²SCAN", "program": "dft", "known_error": "On metals with no moment on V to Ni or in an f shell in our tests, it told rightly whether a magnet has a net moment or is an antiferromagnet in 4 of 7, gave moments to 7 of 18 that have no magnetic order, and made weak magnets' moments several times too large. Its competing phases and elements may have used any of our builds. Put on one zero, their energies agreed within 0.13 meV per atom in nine of ten, but about one magnetic run in fifty ended in another state."}, "notes": ["The moments are spins alone, and a site's is that within a sphere whose radius is about 0.4 of its atom's shortest bond.", "A label such as La1 counts that element's sites, in the structure's order.", "The values with spin–orbit coupling rest on a further run, with no atom moved and the spins started along c. All the others leave it out.", "The polarisation is averaged over about 0.1 eV.", "r²SCAN can give a metal moments that are too large, or that the real one lacks, and can choose the wrong order."], "caution": "Some of these results are doubtful; see the notes after them.", "structure": {"cell": {"a": 9.438, "c": 6.796}, "sites": [["La", "3f", 0.2519, 0, 0], ["La", "3g", 0.7473, 0, 0.5], ["La", "4h", "1/3", "2/3", 0.2343], ["Ge", "3f", 0.6183, 0, 0], ["Bi", "3g", 0.3893, 0, 0.5]], "relaxed_in": "r²SCAN", "starting_structure": "a calculated one from the Alexandria database"}, "values": {"magnetic_order": "ferromagnetic", "kind_of_order_is_decided_in_this_method": true, "net_moment_μB_per_formula_unit": 4.8, "magnetisation_T": 0.11, "site_moments_μB": {"La1": 0.15, "La2": 0.15, "La3": 0.34, "Ge": -0.09, "Bi": -0.03}, "spin_polarisation_at_fermi_level_percent": 18, "with_spin_orbit": {"sizes_of_spin_moments_μB": {"La": {"from": 0.14, "to": 0.35}}, "net_spin_moment_μB_per_formula_unit": 4.73}, "without_it_on_the_same_k_points": {"sizes_of_spin_moments_μB": {"La": {"from": 0.14, "to": 0.35}}, "net_spin_moment_μB_per_formula_unit": 4.71}, "list_of_orders": [{"order": "parallel spins", "energy_meV_per_magnetic_atom": 0}, {"order": "no moments", "energy_meV_per_magnetic_atom": 39}]}, "ground_state": {"method": "r²SCAN", "program": "dft", "energy_above_hull_meV_per_atom": 72}, "notes_on_the_results": {"notes": ["By their coarse meshes of k-points, the list's energies can be several meV off.", "This is the lowest state found from seven collinear starts. The list's distances and energies, per magnetic atom, are from rougher runs with fewer k-points, on the structure relaxed from parallel spins. With the two compared states relaxed and with the full k-points, the best other state lies 23 meV per magnetic atom higher. Most of the moment lies outside the spheres of the atoms that count as magnetic, so these energies aren't couplings between those atoms' spins. The atoms that count as magnetic here are 2/5 of the La."]}}